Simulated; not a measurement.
{"formula": "Hf2ZrIr2CuAl3", "space_group": "Amm2", "property": "plasma frequency and Fermi velocity", "method": {"name": "r²SCAN", "program": "The DFT code and BoltzTraP2 26.3.1", "known_error": "In our tests on 28 metals, its plasma frequencies missed the measured ones by 13% in the median and were mostly too high, most of all in the magnets Fe and FeSn, at 1.7 and 2.6 times the measured."}, "notes": ["BoltzTraP2 interpolated the bands from 600 irreducible k-points. The sums over the Fermi surface are at 300 K, without spin–orbit coupling. The plasma frequency is Drude's, unscreened. All electrons are taken to have one mean free path λ, which isn't calculated. Correlations that make electrons heavier are left out."], "caution": "Some of these results are doubtful; see the notes after them.", "structure": {"cell": {"a": 3.397, "b": 12.447, "c": 7.163}, "sites": [["Hf", "4d", 0, 0.2009, 0], ["Zr", "2a", 0, 0, 0.3969], ["Ir", "4e", 0.5, 0.168, 0.2985], ["Cu", "2a", 0, 0, 0.8], ["Al", "2b", 0.5, 0, 0.0545], ["Al", "4e", 0.5, 0.128, 0.6722]], "relaxed_in": "r²SCAN", "starting_structure": "a calculated one from the Open Quantum Materials Database"}, "values": {"plasma_frequency_eV": 3.54, "rms_fermi_velocity_1e5_m_per_s": 5.63, "resistivity_times_mean_free_path_1e-16_ohm_m2": 25.4, "lowest_plasma_frequency_eV": 1.22, "highest_plasma_frequency_eV": 5.87, "resistivity_times_mean_free_path_along_best_axis_1e-16_ohm_m2": 9.87, "resistivity_times_mean_free_path_along_worst_axis_1e-16_ohm_m2": 123}, "ground_state": {"method": "r²SCAN", "program": "dft", "energy_above_hull_meV_per_atom": 25, "magnetic_order": "none"}, "notes_on_the_results": {"notes": ["The plasma frequency is 5.87 eV along a, 1.26 along c and 1.22 along b, with a root mean square of 3.54. On their own k-mesh, these sums have 0.25 states per eV and atom at the Fermi level.", "The resistivity times λ is 9.87 × 10⁻¹⁶ Ω m² along a, 114 along c and 123 along b, with a harmonic mean of 25.4.", "Its free electrons move almost only along one direction. Such a metal often opens a gap by a Peierls distortion, which needs a larger cell or less symmetry than the relaxation allows."]}, "run_times": {"this_property": ["r²SCAN single point with band energies (9 atoms, 288 k-points, bands at 100 k-points): 30 s on 4 vCPUs (AMD EPYC).", "r²SCAN single point with band energies, 4 runs (9 atoms, 288 k-points): from 15 s (bands at 228 k-points) to 22 s (bands at 600 k-points) on 16 vCPUs (AMD EPYC), summing to 77 s.", "BoltzTraP2, band interpolation and Boltzmann transport, 3 runs (9 atoms): from 5 s (5 bands, 100 irreducible k-points) to 7 s (6 bands, 600 irreducible k-points) on 4 vCPUs (AMD EPYC), summing to 17 s.", "Together these used 24 vCPU-minutes."]}}